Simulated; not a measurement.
{"formula": "Ho2Al3Si2", "space_group": "C2/m", "property": "surface energy and work function", "of": {"face": "(0 0 1)", "termination": "Si, with Ho at 0.24 Å beneath it as cut"}, "method": {"name": "r²SCAN on a slab", "program": "our DFT code", "known_error": "In our r²SCAN tests, work functions were 0.2 eV too low on average and up to 0.7 (37 faces of 16 crystals), and five elements' mean surface energies within 21% of measurement; compounds' are untested."}, "notes": ["The surface stress is rough: in our test on one face of a metal, it went from 0.8 to 1.9 N/m with the mesh and the thickness.", "The cut breaks 19.7 Ho–Si (2.95 Å), 4.9 Ho–Ho (3.66 Å) and 4.9 Si–Si (2.37 Å) bonds per nm², for the two new faces together.", "The slab is bare and stoichiometric. A learned potential (PET-OMat) chose its cut and starting positions, from which r²SCAN relaxed it. A reconstruction may have been missed, and no other thickness was tried.", "The remaining notes are on the crystal's structure and ground state.", "Ho is calculated as trivalent, with its 4f electrons held in the core, so their moment and levels are left out. Its PAW file is pslibrary's, regenerated with an added f projector that was set by agreement with VASP."], "values": {"surface_energy_J_per_m2": 1.3, "work_function_eV": 3.81, "tensile_surface_stress_averaged_over_directions_N_per_m": 2.3, "outer_atoms_move_out_from_slab_middle_A": {"Si": 0.09}}, "structure": {"cell": {"a": 10.084, "b": 4.02, "c": 6.566, "beta": 100.8}, "sites": [["Ho", "4i", 0.3802, 0, 0.6774], ["Al", "2a", 0, 0, 0], ["Al", "4i", 0.3062, 0, 0.1319], ["Si", "4i", 0.0928, 0, 0.6405]], "relaxed_in": "r²SCAN", "starting_structure": "a measured one from the Crystallography Open Database", "slab": {"atoms": 14, "thickness_A": 12.9, "surface_cell": {"a": 4.02, "b": 5.43, "gamma": 111.7}}}, "ground_state": {"method": "r²SCAN", "program": "our DFT code", "energy_above_hull_meV_per_atom": 0, "magnetic_order_without_4f_moments": "none"}, "notes_on_the_results": {"notes": ["Another cut of this face gives 1.21 J/m²."]}, "run_times": {"this_property": ["The learned potential PET-OMat, first guess at the structure, which DFT may not use (7 atoms): 11 s on 4 vCPUs (Intel Xeon).", "The learned potential PET-OMat, screening and relaxations of candidate slabs, 3 runs (at most 112 atoms): from 23 s (1 face) to 2.7 min (15 faces) on 16 vCPUs, summing to 3.7 min.", "Our DFT code, r²SCAN relaxation in a fixed cell, 4 runs (cell with vacuum): from 20 s (14 atoms, 81 k-points, 5 steps) to 50 s (28 atoms, 35 k-points, 7 steps) on 16 vCPUs, summing to 2.4 min.", "Our DFT code, r²SCAN single point, 3 runs: from 35 s (7 atoms, 1,560 k-points) to 3.4 min (35 atoms, 60 k-points, cell with vacuum) on 4 vCPUs (Intel Xeon 6975P-C), summing to 4.9 min.", "Our DFT code, r²SCAN single point, 5 runs: from 13 s (14 atoms, 196 k-points, cell with vacuum) to 1.7 min (14 atoms, 770 k-points) on 16 vCPUs, summing to 4.0 min.", "Together these used 3.0 vCPU-hours.", "These runs were for 4 cuts of its faces together."]}}